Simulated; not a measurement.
{"formula": "NiCu2Zn", "space_group": "P4/mmm", "property": "vacancy", "of": {"defect": "Cu vacancy", "charge": 0}, "method": {"name": "r²SCAN supercell, relaxed in a fixed cell", "program": "dft", "known_error": "In 25 pure metals the vacancy's energy was 0.3 eV from the measured one on average and up to 1.1 eV off; no alloy or metallic compound was checked, and of magnetic compounds only two oxides, whose O vacancies were 0.3 and 0.9 eV too high."}, "notes": ["It is in a supercell of 64 atoms that repeats every 10.0 Å."], "caution": "Some of these results are doubtful; see the notes after them.", "structure": {"cell": {"a": 3.543, "c": 3.665}, "sites": [["Ni", "1a", 0, 0, 0], ["Cu", "2e", 0, 0.5, 0.5], ["Zn", "1c", 0.5, 0.5, 0]], "relaxed_in": "r²SCAN", "starting_structure": "a measured one from the Crystallography Open Database"}, "values": {"formation_energy_with_its_atom_put_in_its_element_eV": 1.17, "the_same_with_no_atom_moved_eV": 1.26, "element_as": "fcc Cu (space group Fm-3m)", "change_of_net_moment_muB": 0.0}, "ground_state": {"method": "r²SCAN", "program": "dft", "energy_above_hull_meV_per_atom": 6, "magnetic_order": "none"}, "notes_on_the_results": {"notes": ["Relaxing moves the nearest atoms: 4 Cu by 0.04 Å inwards; 4 Ni by 0.03 Å outwards; 4 Zn by 0.08 Å inwards.", "A learned potential (PET-OMat) gave DFT its first guess, and found no other low minimum by pushing the atoms around this vacancy.", "The crystal lies above a mixture that has elemental Cu, so Cu's chemical potential in it may be above the element's, which would raise the energy by as much."]}, "run_times": {"this_property": ["The learned potential PET-OMat, relaxations of a supercell with a vacancy (63 atoms, 1 defect position): 34 s on 16 vCPUs (AMD EPYC).", "r²SCAN relaxation in a fixed cell, 2 runs (3×3×3 k-mesh, 4 steps): 60 s (63 atoms) and 1.9 min (64 atoms) on 4 vCPUs.", "r²SCAN single point, 5 runs: from 3 s (4 atoms, 432 k-points) to 2.1 min (63 atoms, 3×3×3 k-mesh, spin-polarised) on 4 vCPUs, summing to 5.6 min.", "r²SCAN single point (63 atoms, 200 k-points): 2.0 min on 16 vCPUs (Intel Xeon).", "Together these used 75 vCPU-minutes.", "Its runs, timed or not, include those on the perfect crystal, but not any shared ones behind its element's energy."]}}